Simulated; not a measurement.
{"formula": "V5Mo", "space_group": "P-3m1", "property": "electric field gradients and quadrupole couplings", "method": {"name": "r²SCAN", "program": "dft", "known_error": "In our tests on 74 crystals, none a known magnet or with a U, 83 quadrupole couplings lay typically 10% from the measured ones, but small ones can be far off, and in four salts with nearly degenerate d orbitals Fe's Mössbauer splittings were mostly 1.6 to 3 times too large."}, "notes": ["The gradients are for atoms at rest. Vzz is the tensor's principal value of largest size. A coupling is the size of eQVzz/h, for the isotope's tabulated quadrupole moment Q (Stone, IAEA, INDC(NDS)-0833, 2021). A site's number counts its element's sites in the structure's order.", "The gradients are those of the magnetic state, whose order, uneven filling of the orbitals or slight distortion can give a site a gradient or an asymmetry that the structure's symmetry forbids. Where it makes a site's atoms differ, the largest is given. An NQR line leaves out the hyperfine field of that order, which would split it.", "The remaining notes are on the crystal's structure and ground state.", "r²SCAN can give a metal moments that are too large, or that the real one lacks, and can choose the wrong order."], "caution": "Some of these results are doubtful; see the notes after them.", "structure": {"cell": {"a": 4.236, "c": 5.317}, "sites": [["V", "1a", 0, 0, 0], ["V", "2d", "1/3", "2/3", 0.1534], ["V", "2d", "1/3", "2/3", 0.6614], ["Mo", "1b", 0, 0, 0.5]], "relaxed_in": "r²SCAN", "starting_structure": "a guess, made by putting other elements into another crystal's structure, and relaxing or resizing it with learned potentials"}, "values": {"sites": {"V1": {"Vzz_1e21_V_per_m2": -1.06, "asymmetry": 0.0, "Vzz_axis": "along c (towards a neighbouring Mo)", "isotope": "51V", "quadrupole_coupling_size_MHz": 1.33, "highest_NQR_line_MHz": 0.285}, "V2": {"Vzz_1e21_V_per_m2": 0.29, "asymmetry": 0.0, "Vzz_axis": "along c (towards a neighbouring V)", "isotope": "51V", "quadrupole_coupling_size_MHz": 0.36, "highest_NQR_line_MHz": 0.077}, "V3": {"Vzz_1e21_V_per_m2": 0.28, "asymmetry": 0.0, "Vzz_axis": "along c (towards a neighbouring V)", "isotope": "51V", "quadrupole_coupling_size_MHz": 0.35, "highest_NQR_line_MHz": 0.075}, "Mo": {"Vzz_1e21_V_per_m2": -4.2, "asymmetry": 0.0, "isotope": "95Mo", "quadrupole_coupling_size_MHz": 2.23, "highest_NQR_line_MHz": 0.669}}}, "ground_state": {"method": "r²SCAN", "program": "dft", "energy_above_hull_meV_per_atom": 3, "magnetic_order": "antiferromagnetic"}, "notes_on_the_results": {"notes": ["By Löwdin's projections, V1's d orbitals hold 4.02 electrons, and dxy + dx²−y² − (dxz + dyz)/2 − dz² is +0.06, with z along the axis of Vzz; V2's d orbitals hold 3.96 electrons, and dxy + dx²−y² − (dxz + dyz)/2 − dz² is +0.04, with z along the axis of Vzz; V3's d orbitals hold 3.96 electrons, and dxy + dx²−y² − (dxz + dyz)/2 − dz² is +0.05, with z along the axis of Vzz. These counts move charge from anions to cations, so they compare only between sites with like neighbours, and to about 0.03 electron. A positive imbalance makes Vzz more positive, but uneven p orbitals, which aren't counted, often outweigh it.", "At Mo, a coarser mesh of k-points may change the gradient by up to a quarter, or by 0.04 × 10²¹ V/m² where it is small."]}, "run_times": {"this_property": ["r²SCAN single point with electric field gradients, 2 runs (6 atoms, spin-polarised): 64 s (2,304 k-points) and 2.1 min (5,808 k-points) on 16 vCPUs (AMD EPYC).", "r²SCAN single point (6 atoms, 1,152 k-points, spin-polarised): 2.0 min on 4 vCPUs (AMD EPYC).", "Together these used 60 vCPU-minutes."]}}